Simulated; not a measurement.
{"formula": "PtO", "space_group": "P4_2/mmc", "property": "Seebeck coefficient against doping and temperature", "of": {"carriers": "electrons"}, "method": {"name": "Boltzmann equation at a constant relaxation time, on HSE06's bands with spin–orbit coupling", "program": "The DFT code and BoltzTraP2 26.3.1", "known_error": "In our tests on five undoped semimetals at 300 K, it had the wrong sign in two, and missed the measured coefficients by 8 to 79 μV/K, while it gave another, Fe₂VAl, a false gap of about 1 eV. In later tests with the DFT code on ScAs and WSi₂, whose bands overlap by over 1 eV, it had the right signs, and missed their small coefficients by up to 7 μV/K. Our only test on a doped crystal whose bands overlap by over 0.1 eV in r²SCAN was Cu₃SbSe₄, which is really a semiconductor, and there it missed measured coefficients by up to 370 μV/K. Our tests had bands that were fitted to HSE06's levels at fewer k-points."}, "notes": ["Each mass is that of one parabolic band with as many electrons and the same conductivity or Seebeck coefficient. Those are of the electrons alone, and count the undoped crystal's own among them.", "The values without an axis are for grains of all orientations side by side.", "While one sign of carrier conducts, the coefficient depends on how the relaxation time changes with energy, and not on its length. The second set of values has scattering in proportion to the density of states, which in doped crystals missed measurements by more, nearly always falling short, and sometimes had the wrong sign.", "Doping only moves the Fermi level in the static crystal's bands, which is crude at 10²¹ per cm³. Phonon drag and polarons are left out, and whether the crystal can be so doped or so heated isn't calculated."], "caution": "Some of these results are doubtful; see the notes after them.", "values": {"net_doping_per_cm3": [1e+18, 1e+19, 1e+20, 1e+21], "seebeck_coefficient_microvolt_per_K": {"300 K": [-639, -441, -247, -84], "600 K": [-724, -526, -329, -145], "900 K": [-456, -569, -376, -186]}, "seebeck_coefficient_with_scattering_by_density_of_states_microvolt_per_K": {"300 K": [-603, -405, -213, -62], "600 K": [-681, -487, -291, -112], "900 K": [192, -496, -335, -147]}, "seebeck_coefficient_by_axis_microvolt_per_K": {"a": {"300 K": [-640, -442, -247, -85], "600 K": [-724, -527, -330, -146], "900 K": [-329, -568, -378, -188]}, "c": {"300 K": [-639, -441, -246, -83], "600 K": [-722, -524, -327, -143], "900 K": [-696, -571, -374, -184]}}, "conductivity_over_relaxation_time_1e18_per_ohm_m_s": {"300 K": [0.026, 0.26, 2.6, 27], "600 K": [0.027, 0.27, 2.7, 27], "900 K": [0.039, 0.27, 2.7, 27]}, "conductivity_over_relaxation_time_by_axis_1e18_per_ohm_m_s": {"a": {"300 K": [0.022, 0.23, 2.3, 24], "600 K": [0.023, 0.23, 2.3, 24], "900 K": [0.038, 0.24, 2.4, 24]}, "c": {"300 K": [0.033, 0.33, 3.3, 34], "600 K": [0.033, 0.33, 3.3, 34], "900 K": [0.04, 0.33, 3.3, 33]}}, "undoped_seebeck_coefficient_microvolt_per_K": {"600 K": 253, "900 K": 121}, "undoped_seebeck_coefficient_with_scattering_by_density_of_states_microvolt_per_K": {"600 K": 755, "900 K": 475}, "undoped_seebeck_coefficient_by_axis_microvolt_per_K": {"a": {"600 K": 445, "900 K": 277}, "c": {"600 K": -610, "900 K": -507}}, "undoped_conductivity_over_relaxation_time_1e18_per_ohm_m_s": {"600 K": 0.00075, "900 K": 0.032}, "undoped_conductivity_over_relaxation_time_by_axis_1e18_per_ohm_m_s": {"a": {"600 K": 0.00092, "900 K": 0.038}, "c": {"600 K": 0.00041, "900 K": 0.019}}, "undoped_carriers_of_each_sign_per_cm3": {"600 K": 9200000000000000.0, "900 K": 4.5e+17}, "fermi_level_above_the_conduction_band_bottom_eV": {"300 K": [-0.13, -0.07, 0.0, 0.12], "600 K": [-0.31, -0.19, -0.06, 0.1], "900 K": [-0.49, -0.33, -0.14, 0.07]}, "conductivity_mass_in_electron_masses": {"300 K": [1.1, 1.1, 1.1, 1.0], "600 K": [1.1, 1.1, 1.1, 1.0], "900 K": [1.1, 1.1, 1.1, 1.1]}, "seebeck_mass_in_electron_masses": {"300 K": [3.1, 3.1, 3.1, 2.9], "600 K": [3.0, 3.0, 3.0, 2.9], "900 K": [2.9, 2.9, 2.9, 2.8]}, "highest_power_factor_over_relaxation_time_1e10_W_per_m_K2_s": {"300 K": 21, "600 K": 57, "900 K": 93}, "doping_at_that_power_factor_per_cm3": {"300 K": 5e+20, "600 K": 1e+21, "900 K": 1e+21}, "seebeck_coefficient_at_that_power_factor_microvolt_per_K": {"300 K": -130, "600 K": -145, "900 K": -186}, "gap_of_these_bands_eV": 0.97}, "structure": {"cell": {"a": 3.125, "c": 5.276}, "sites": [["Pt", "2c", 0, 0.5, 0], ["O", "2e", 0, 0, 0.25]], "relaxed_in": "r²SCAN", "starting_structure": "a calculated one from the Materials Project"}, "ground_state": {"method": "r²SCAN", "program": "dft", "energy_above_hull_meV_per_atom": 106, "magnetic_order": "none"}, "notes_on_the_results": {"notes": ["HSE06's levels were calculated at every k-point. A rough fit to them, from r²SCAN's bands, served only to choose the first of those k-points.", "The bands have a gap of 0.97 eV.", "Within 0.3 eV of their bottom, the conduction bands have minima at a point near k = (0.32, 0, 0.5) (4 valleys) and at M (one valley). Here k is in the reciprocal axes of the conventional cell. Valleys with a barrier of under 15 meV between them count as one. Where two bands cross, the interpolation can make the crossing look like a valley.", "The sums count the calculated bands' states within 1.2 eV of the band edges, with BoltzTraP2's limit on the Fermi function's argument (fd._FD_XMAX) set to 60. For the second set, our script finds the mean squared velocity at each energy in bins of 0.005 meV, on up to eight randomly shifted k-meshes.", "BoltzTraP2 interpolated the bands from 321 k-points that symmetry leaves distinct, and misses further points near the edges by about 1 meV. As a check, the sums were repeated with those further points in the interpolation, with other random shifts. That changes the given tables of Seebeck coefficients and conductivities by 1% or less, with a coefficient's size taken as at least 86 μV/K and at most 500.", "If the real crystal has a gap, even HSE06 may leave it too narrow or closed, since the structure was relaxed without one, which can move the bonds that set it.", "The undoped crystal's own electrons and holes change the coefficient by 10 μV/K or more up to 10¹⁸ per cm³ at 900 K, and the second set's often at heavier doping and lower temperature too. Those values hang on the gap, and on giving electrons and holes the same relaxation time.", "The undoped values hang on the gap, and the coefficient above all on the assumption that electrons and holes have the same relaxation time. At 600 K they hold only for a perfect crystal, since a real one's defects can outnumber so few carriers. At 300 K so few carriers cross the gap that they aren't given.", "The highest power factor is sought among the dopings of 10¹⁷ to 10²¹ per cm³ that give the coefficient the carriers' own sign, and leave the Fermi level within 0.5 eV of the gap. At 600 and 900 K it is still rising at one of those limits.", "The remaining notes are on the crystal's structure and ground state.", "The ground state's bands, in r²SCAN, touch or overlap only slightly, and that functional can close a real gap.", "Spin–orbit coupling takes the ground state's density of states at the Fermi level from 0.12 to 0.10 per eV per atom."]}, "run_times": {"this_property": ["r²SCAN+SOC single point with band energies, 3 runs (4 atoms, 968 k-points): from 8 s (bands at 84 k-points) to 9 s (bands at 178 k-points) on 16 vCPUs (AMD EPYC), summing to 25 s.", "r²SCAN+SOC single point with band energies, 4 runs (4 atoms, 968 k-points): from 16 s (bands at 24 k-points) to 17 s (bands at 41 k-points) on 4 vCPUs (AMD EPYC), summing to 65 s.", "Gaussian-process model of a hybrid's correction to the bands, 5 runs: 1 s each on 4 vCPUs (Intel Xeon), summing to 5 s.", "HSE06+SOC single point with band energies, 4 runs (4 atoms, 128 k-points, light settings): from 17 s (bands at 28 k-points) to 21 s (bands at 20 k-points) on 16 vCPUs (AMD EPYC), summing to 75 s.", "HSE06+SOC single point with band energies, 2 runs (4 atoms, 128 k-points, bands at 232 k-points, light settings): 70 to 72 s each on 16 vCPUs (Intel Xeon).", "HSE06+SOC single point with band energies (4 atoms, 128 k-points, bands at 2 k-points, light settings): 62 s on 4 vCPUs (Intel Xeon).", "BoltzTraP2, band interpolation and Boltzmann transport, 2 runs (4 atoms, 4 bands): 12 s (321 irreducible k-points) and 12 s (353 irreducible k-points) on 4 vCPUs (AMD EPYC).", "BoltzTraP2, band interpolation and search for valleys (4 atoms, 4 bands, 321 irreducible k-points): 4 s on 4 vCPUs (AMD EPYC).", "Together these used 75 vCPU-minutes."]}}